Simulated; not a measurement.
{"formula": "SrCaTe4", "space_group": "P4/nbm", "property": "lattice thermal conductivity", "of": {"temperature_K": 600}, "method": {"name": "the phonons' Boltzmann equation with three-phonon, four-phonon and isotope scattering, and wave-like tunnelling between branches, on forces from r²SCAN+rVV10", "program": "The DFT code, phono3py 4.13 and FourPhonon 1.3, with our own scripts for the force constants", "known_error": "In our tests near 300 K, some in PBEsol, crystals that were too anharmonic for this method or had imaginary modes came out at 0.3 to 4 times the measured value."}, "notes": ["Sr and Ca are ordered here on sites with like surroundings, over which a real sample may mix them at random. The conductivity is the ordered model's. Scattering by disorder is left out, so the disordered alloy's may be several times lower, above all where it mixes unlike masses.", "Wavevectors q are in the reciprocal axes of the conventional cell.", "The values leave out spin–orbit coupling."], "caution": "Some of these results are doubtful; see the notes after them.", "values": {"conductivity_W_per_m_K": null}, "structure": {"origin_choice": 2, "cell": {"a": 6.93, "c": 8.159}, "sites": [["Sr", "2a", 0.25, 0.25, 0], ["Ca", "2b", 0.25, 0.25, 0.5], ["Te", "8m", 0.1076, 0.8924, 0.2614]], "relaxed_in": "r²SCAN+rVV10", "starting_structure": "a calculated one from the Alexandria database"}, "ground_state": {"method": "r²SCAN+rVV10", "program": "dft", "energy_above_hull_meV_per_atom": 30, "magnetic_order": "none"}, "notes_on_the_results": {"notes": ["The conductivity isn't settled, since in displacements as large as thermal motion's at 600 K the cubic forces are 31.1% of the harmonic ones, and we trust force constants of the lattice at rest only up to 30%. Its phonons' widths are on average 5.4% of their frequencies. The fitted force constants give no imaginary phonon.", "The solution itself came to 0.91 W/(m K), as a mean over directions. That and the figures below may be far off, and count as no values. In our tests, crystals that were too anharmonic mostly came out at 0.4 to 0.9 times their measured conductivities, but CuI at 4 times. The force constants were fitted to the forces in 76 randomly displaced supercells, with Born charges found by perturbation theory with r²SCAN.", "By direction, the solution came to 0.99 W/(m K) in the plane of a and b, and 0.75 along c.", "The heat capacity is 1.26 MJ/(m³ K). In displacements as large as classical thermal motion's, the cubic forces are 31% of the harmonic ones. The strongest bonds set that figure, which says little of a loosely held atom. Over all the modes, most of which carry little heat, the phonons' widths are on average 5.4% of their frequencies. Four-phonon collisions make 13% of the scattering of those that carry the heat.", "Half of the heat is carried by phonons below 39 cm⁻¹, and nine tenths below 79, in a spectrum that reaches 209. Half is carried by free paths of over 9.9 nm, in modes that hold 1.3% of the heat capacity. Half is carried by phonons that are faster than 2.0 km/s, and half by those that live longer than 4.5 ps. These medians follow whichever modes still carry the heat, so more scattering can raise them.", "By frequency, 23% of the heat is carried below 20 cm⁻¹, and from there, in steps of 10 cm⁻¹, the shares are 12, 18, 15, 13, 4, 5, 4 and 2%, with 3% above 100. By branch, counted from the lowest at each wavevector, the first 6 carry 20, 21, 28, 3, 4 and 3%, and the other 30 together 21%.", "These are the 8 modes with the largest shares of the heat on this mesh of 729 wavevectors, each with its number of equivalent wavevectors, its frequency, speed and lifetime, and their joint share: branch 3 at q = (1/9, 0, 0), ×4, 19 cm⁻¹, 3.5 km/s, 32 ps, 5.7%; branch 3 at q = (0, 0, 1/9), ×2, 15 cm⁻¹, 3.3 km/s, 72 ps, 4.6%; branch 1 at q = (1/9, 0, 1/9), ×8, 14 cm⁻¹, 2.0 km/s, 37 ps, 3.5%; branch 2 at q = (1/9, 0, 0), ×4, 16 cm⁻¹, 2.9 km/s, 22 ps, 2.7%; branch 3 at q = (1/9, 1/9, 0), ×4, 32 cm⁻¹, 4.1 km/s, 11 ps, 2.3%; branch 3 at q = (1/9, 1/9, 1/9), ×8, 35 cm⁻¹, 3.9 km/s, 6.5 ps, 2.1%; branch 3 at q = (1/9, 0, 1/9), ×8, 24 cm⁻¹, 3.3 km/s, 7.8 ps, 2.0%; branch 2 at q = (1/9, 0, 1/9), ×8, 18 cm⁻¹, 2.7 km/s, 11 ps, 1.9%. The modes nearest Γ also stand for the longer waves that the mesh misses, so their shares, and those of the lowest frequencies, depend on the mesh.", "It would be 14% higher without four-phonon scattering, the same with one isotope of each element, and the same by relaxation times. Tunnelling between modes gives 16% of it, or 0.15 W/(m K), which is left out of the shares of the heat above. Our own correction for the longest sound waves, which phono3py's mesh samples poorly, gives 9% of the conductivity. In grains of 100 nm, whose walls scatter every phonon, it is 0.77 W/(m K), or 85% as much. That includes 0.15 W/(m K) of tunnelling, which was calculated again with the walls' scattering added to the modes' widths. Of the heat in those grains, tunnelling aside, half is carried below 43 cm⁻¹ and nine tenths below 82, and the lowest three branches carry 63%. With tunnelling, the conductivity within such a grain is 0.85 W/(m K) along a, 0.85 along b and 0.60 along c. Tunnelling isn't calculated again for the mean values without four-phonon scattering and with one isotope of each element, but is held at 0.15 W/(m K).", "By the fitted force constants, the lowest optical mode at Γ is 45 cm⁻¹, moving the atoms mostly perpendicular to c, with 88% of its kinetic energy on Te; and the lowest mode of the waves that double the cell, at M, is 36 cm⁻¹, moving the atoms mostly perpendicular to c, with 99% of its kinetic energy on Te. Under 40 cm⁻¹ the fit can be off by tens of cm⁻¹, and can hide a weak instability. A mode can be low because its atoms are heavy, so these shares needn't show which atom is held most loosely.", "At 600 K its phonons are strongly damped. Heat then also shifts their frequencies, which is left out, and can change the value by a third or more.", "A separate calculation of its harmonic spectrum, by frozen waves, found no imaginary mode at its own wavevectors.", "The remaining notes are on the crystal's structure and ground state.", "In r²SCAN+rVV10, a gap as narrow as this crystal's is often half the real one, or less."]}, "run_times": {"this_property": ["Drawing of randomly displaced supercells: 1 s on 4 vCPUs (AMD EPYC).", "r²SCAN+rVV10 single point, 80 runs: from 18 s (36 atoms, 18 k-points) to 2.0 min (60 atoms, 36 k-points) on 16 vCPUs (AMD EPYC), summing to 54 min.", "r²SCAN DFPT permittivity and Born charges with their ground state (12 atoms, 64 k-points, further k-points of its own for the field's response): 53 s on 16 vCPUs (AMD EPYC).", "phono3py and FourPhonon, phonon Boltzmann transport with three-phonon scattering and randomly sampled four-phonon processes, after a fit of force constants to given forces (12 atoms, 729 three-phonon q-points): 2.8 min on 16 vCPUs (AMD EPYC).", "Together these used 15 vCPU-hours."]}}